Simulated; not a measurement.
{"formula": "GaTa2F11", "space_group": "Ibam", "property": "orbital make-up of the electronic states", "method": {"name": "r²SCAN, with Löwdin's projections of the states", "program": "our DFT code", "known_error": "In our tests on 61 crystals, our DFT code and VASP agreed within 0.05 eV on a centre and 1 point on a share nine times in ten, but another choice of orbitals often changes a share by 10 to 60% of itself, and typically moves a centre by 0.1 eV, or by 0.3 for an early metal's d and 0.7 for a metal's p."}, "notes": ["Our DFT code projects the states on free atoms' orbitals, made orthogonal by Löwdin's method, and our own script averages over energy, so counts and shares are approximate.", "A shell's centre is the mean energy of the middle 80% of its filled states, over all its element's atoms, and its marks are the means around their 10% and 90% points. Its count includes its share of the bonds, so a formally empty shell has one too.", "What a shell has below the lowest energy that is counted, as in the 2s bands of N, O and F, is left out, so its count can be short.", "Energies are from the valence-band top, and states are counted down to −12 eV, or −17 for Ga 4s. A shell may have gaps between its marks, so its centre is a mean and needn't be a level. Weight in a distant band can pull a mark far out, and the centre too.", "The shares of the highest filled and the lowest empty state are means over any states that are degenerate with them. Those within 0.3 eV can differ, since a flatter band nearby can outweigh that state.", "The rest of the states lies in shells that aren't named, such as most elements' outer s, or in no orbital, as between the atoms. Most metals' empty p shells aren't projected on, so their neighbours' counts and shares take in part of that weight.", "These states are calculated without spin–orbit coupling, which would split Ta 5d.", "The remaining notes are on the crystal's structure and ground state.", "The gap of a halide in r²SCAN is typically 25 to 35% too narrow, by our tests.", "With spin–orbit coupling a gap in r²SCAN is usually too narrow, so it needn't be nearer the real one than the gap without."], "values": {"filled_shells": {"Ga 4s": {"electrons_per_atom": 1.9, "centre_eV": -0.67, "lower_mark_eV": -5.2, "upper_mark_eV": -0.1}, "Ga 4p": {"electrons_per_atom": 0.3, "centre_eV": -4.77, "lower_mark_eV": -6.1, "upper_mark_eV": -3.3}, "Ta 5d": {"electrons_per_atom": 2.0, "centre_eV": -5.77, "lower_mark_eV": -7.1, "upper_mark_eV": -4.2}, "F 2p": {"electrons_per_atom": 5.5, "centre_eV": -4.11, "lower_mark_eV": -6.3, "upper_mark_eV": -2.7}}, "shares_within_0.3_eV_of_the_valence_band_top_percent": {"Ga 4s": 78, "F 2p": 15, "Ta 5d": 4, "the rest": 4}, "shares_within_0.3_eV_of_the_conduction_band_bottom_percent": {"Ta 5d": 73, "F 2p": 19, "Ga 4p": 1, "the rest": 7}, "shares_of_the_highest_filled_state_percent": {"Ga 4s": 76, "F 2p": 19, "Ta 5d": 3, "the rest": 3}, "shares_of_the_lowest_empty_state_percent": {"Ta 5d": 76, "F 2p": 19, "the rest": 5}}, "structure": {"cell": {"a": 7.853, "b": 10.097, "c": 11.927}, "sites": [["Ga", "4a", 0, 0, 0.25], ["Ta", "8j", 0.1143, 0.3144, 0], ["F", "4d", 0.5, 0, 0], ["F", "8j", 0.1342, 0.7103, 0], ["F", "16k", 0.0993, 0.181, 0.1115], ["F", "16k", 0.2376, 0.4038, 0.1129]], "relaxed_in": "r²SCAN", "starting_structure": "a calculated one from the Alexandria database"}, "ground_state": {"method": "r²SCAN", "program": "our DFT code", "energy_above_hull_meV_per_atom": 58, "magnetic_order": "none"}, "run_times": {"this_property": ["Our DFT code, r²SCAN single point with density of states (28 atoms, 4×4×4 k-mesh, 9×9×9 k-mesh for the density of states): 59 s on 16 vCPUs (AMD EPYC)."]}}